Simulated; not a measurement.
{"fragment": "CHCCCHCO", "formula": "C5H2O", "face": "Ir(100)", "about": "Part of a network of reactions for the thermal atomic layer deposition of Ir on itself. The slab was cut from the crystal at rev-vdW-DF2's lattice (a = 3.859 Å), and is 7.7 Å thick, with its lowest 60% of atoms held. In rev-vdW-DF2 its surface energy is 22% above that of the lowest face that was tried, (111). In rev-vdW-DF2's tests of this slab with Cl, CO and an adatom, a finer k-mesh than the energies' moved an energy of adsorption by up to 0.009 eV (0.5%), a wider cell (where the site was the same) by 0.02 eV (0.9%), and more held layers by 0.06 eV (3.3%), where the percentages are of those energies' mean size. This face is as it was cut. A real clean Ir(100) takes on a denser, nearly hexagonal top layer, which many adsorbates undo, and which wasn't calculated.", "method": "Plane-wave PAW DFT. rev-vdW-DF2 made the structures and vibrations, from starts that learned potentials proposed, and r²SCAN+rVV10, optB88-vdW and RPBE are single points on those structures. optB88-vdW is close kin to rev-vdW-DF2, so their agreement shows little, and RPBE has no dispersion, so it binds large fragments too weakly. A star marks what is adsorbed. Each fragment is alone in its cell on a clean face, where a film that grows is crowded and rough. Energies are electronic, with no zero-point energy unless they say so. The slab is Ir80, with its lowest 48 atoms held, in a cell of 1.19 nm² by 25 Å, with a dipole correction. Its k-mesh is 2×2 shifted for structures and 3×3 shifted for energies, which are extrapolated from a Gaussian smearing of 0.2 eV. Each energy had a search for lower electronic states. rev-vdW-DF2's also tested for a magnet, and the other methods have spin only where it found one. Free molecules and solids were relaxed in rev-vdW-DF2 too, in cells and meshes of their own, and each method has one cutoff for them and the slab. Atoms count as bonded within 1.22 times the sum of their covalent radii plus 0.1 Å, and hollows of different stacking aren't told apart. Wavenumbers are with the slab held still, so by the reduced mass the stretch of a bond to one of its atoms is too low, by up to about half where that atom is much the lighter.", "search": "The learned potential PET-MAD relaxed 112 starts, which were made by docking it at random sites. It then tried 96 changes to the lowest. Another learned potential relaxed 144 more starts. DFT relaxed 5 of the proposed structures.", "known_errors": ["Against 9 binding energies of H, O and small molecules on Ru, Rh and Ir, derived from measurements, the mean absolute error was 0.33 eV (29% of the mean size) in rev-vdW-DF2, 0.49 (43%) in r²SCAN+rVV10, 0.33 (29%) in optB88-vdW and 0.29 (25%) in RPBE. In rev-vdW-DF2, all of them were too strong. RPBE's error is mostly that of NH₃ and two alkanes, which it binds too weakly or not at all. In rev-vdW-DF2, 7 differences between them of over 0.2 eV (0.61 on average) were 25% off, and 100% had the right sign. So rev-vdW-DF2 missed our pass mark (0.2 eV and 25%, with differences under 50% off and 85% right in sign). Trends between faces are barely tested. No measured case had a halogen, a precursor or a large ligand, or was on Mo or a compound.", "A random 75 early fragments were searched again, about three times as hard and from another seed. In rev-vdW-DF2 that found a state over 0.1 eV lower (3% of a mean formation energy) in 6 of them, by at most 0.8 eV. The larger ones among them had had about 50 to 65 starts on PET-MAD, where later ones have 112."], "first_starts_that_became_something_else_on_PET-MAD": {"CCCCHCO* + H*": 3, "cyclo[C(O)CHCCCH]*": 1, "CHCCCCO* + H*": 1}, "formation_energy_eV": {"reaction": "5 CH4(g) + H2O(g) → CHCCCHCO* + 10 H2(g)", "rev-vdW-DF2": 5.41, "r²SCAN+rVV10": 5.99, "optB88-vdW": 5.53, "RPBE": 7.31, "range": "1.90 eV, 31% of their mean size (0.58 eV without RPBE)", "signs": "agree"}, "in_rev-vdW-DF2": {"bonded": "C to 2 Ir (×3); C to 1 Ir (×2)", "bonds_to_the_slab_Å": {"C1–Ir(s)": [2.11, 2.11], "C3–Ir(s)": [2.14, 2.19], "C4–Ir(s)": [2.08, 2.18], "C5–Ir(s)": [2.3], "C7–Ir(s)": [2.06]}, "own_bonds_Å": {"C1–H2": 1.1, "C1–C3": 1.42, "C3–C4": 1.36, "C4–C5": 1.45, "C5–H6": 1.1, "C5–C7": 1.48, "C7–O8": 1.22}, "bader_charge_e": -0.64, "bader_charges_e": {"C1": -0.16, "H2": 0.1, "C3": -0.24, "C4": -0.17, "C5": -0.03, "H6": 0.09, "C7": 0.83, "O8": -1.06}, "work_function_eV": {"clean": 5.81, "with_it": 5.49}, "d_band_centre_of_the_bonded_atoms_when_clean_eV": -2.02, "largest_move_of_a_slab_atom_Å": 0.16, "wavenumbers_cm-1": "52 147 230 253 296 366 382 389 400 474 505 551 565 725 777 858 963 1052 1102 1228 1607 1628 3016 3022", "poses_and_their_eV_above_it_on_the_structures_mesh": [["C to 2 Ir (×3); C to 1 Ir (×2)", 0.0], ["C to 2 Ir (×2); C to 1 Ir (×2)", 0.14], ["C to 2 Ir (×2); C to 1 Ir (×2); O to 1 Ir", 0.24]], "structure_Å": "C1 0.00 0.00 1.58; H2 0.02 0.53 2.54; C3 -0.05 -1.42 1.51; C4 0.02 -2.78 1.58; C5 -0.42 -4.08 2.03; H6 -1.10 -4.13 2.89; C7 0.59 -5.16 1.89; O8 0.78 -6.08 2.66; Ir(s) -1.34 0.56 0.06; Ir(s) 1.39 0.53 0.08; Ir(s) -1.41 -2.18 0.05; Ir(s) 1.42 -2.27 0.13; Ir(s) -1.34 -4.92 0.10; Ir(s) 1.43 -4.99 0.02"}, "run_times": ["a search for a fragment's poses with the learned potential PET-MAD (88 atoms): 1,021 s on 16 vCPUs (Intel Xeon).", "relaxations with a learned potential, and not DFT (88 atoms): 30 s on one shared H100.", "rev-vdW-DF2 relaxation of a slab, 6 runs (80 to 88 atoms): 58 to 337 s each on 16 vCPUs (AMD EPYC, Intel Xeon).", "rev-vdW-DF2 single point on a slab, with a search for lower electronic states, 3 runs (80 to 88 atoms): 29 to 641 s each on 16 vCPUs (AMD EPYC).", "r²SCAN+rVV10 single point on a slab, with a search for lower electronic states, 2 runs (80 to 88 atoms): 193 to 636 s each on 16 vCPUs (AMD EPYC, Intel Xeon).", "optB88-vdW single point on a slab, with a search for lower electronic states, 2 runs (80 to 88 atoms): 49 to 227 s each on 16 vCPUs (AMD EPYC, Intel Xeon).", "RPBE single point on a slab, with a search for lower electronic states, 2 runs (80 to 88 atoms): 40 to 56 s each on 16 vCPUs (AMD EPYC).", "rev-vdW-DF2 force constants of an adsorbate by finite differences in the DFT code, 2 runs (88 atoms): 561 to 629 s each on 16 vCPUs (AMD EPYC)."]}